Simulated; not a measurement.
{"formula": "Sr2CaSn2", "space_group": "P4/mbm", "property": "band gap", "method": {"name": "HSE06, without phonons or spin–orbit coupling", "program": "dft", "known_error": "In our tests HSE06 closed several narrow gaps, of up to 0.3 eV, and an optical one of 0.75 eV. A zero can also be false where the real crystal has a lower symmetry."}, "caution": "The crystal's structure or ground state is in some doubt; see the notes after the results.", "structure": {"cell": {"a": 8.513, "c": 4.88}, "sites": [["Sr", "4g", 0.1722, 0.6722, 0], ["Ca", "2b", 0, 0, 0.5], ["Sn", "4h", 0.3782, 0.8782, 0.5]], "relaxed_in": "r²SCAN", "starting_structure": "a calculated one from the Alexandria database"}, "values": {"band_gap_eV": 0.0}, "ground_state": {"method": "r²SCAN", "program": "dft", "energy_above_hull_meV_per_atom": 84, "band_gap_eV": 0.0, "band_gap_with_spin_orbit_eV": 0.0, "magnetic_order": "ferromagnetic", "kind_of_order_is_decided_in_this_method": false}, "notes_on_the_results": {"notes": ["Neither spin has a gap at the Fermi level in HSE06.", "The remaining notes are on the crystal's structure and ground state.", "The magnetic order is undecided, since a rougher run with opposed spins, which are slight within the atomic spheres, ended near or below parallel spins and wasn't followed up. DFT often gives a metal weak moments that the real one lacks, so this one's may not be real."]}, "run_times": {"this_property": ["HSE06 single point with band energies (10 atoms, 54 k-points, bands at 9 k-points, spin-polarised): 95 s on 16 vCPUs (Intel Xeon)."]}}